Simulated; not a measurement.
{"material": "amorphous SiO₂/largely crystalline HfO₂ with an oxide layer of 75% Zr and 25% Ta", "family": "dipole layers between amorphous silica and largely crystalline hafnia", "design": {"dopant": "Zr", "codopant": "Ta", "share": 25}, "added_cations_1e14_per_cm2": {"Ta": 1.81, "Zr": 5.44}, "method": "Learned potentials made this structure. NEP89 quenched the two films, and PET-MAD relaxed them, and then, with every mass set to 25 u, melted the middle of the stack at 5000 K, held it at 3200 K for 4.5 ps, cooled it to 1400 K in 9 ps and then to 100 K, and relaxed it. r²SCAN at 500 eV (PAW, Γ point, dipole correction) then relaxed it for up to 12 steps, towards 0.12 eV/Å. Atoms tagged 0 stayed where the potentials put them, and those tagged 2 moved as one body. The undoped stacks' and crystalline oxides' values were calculated beforehand in the DFT code, with the same PAW files. A threshold shift is the vacuum step of a blank, which is the same stack with a layer of HfO₂, less this stack's.", "check_against_measurements": "This method missed its check: for six elements, differences between mean shifts were 0.32 V off, where 0.25 was allowed and predicting no change gives 0.44. That supports a large change's direction, and not its size. The other quantities are unchecked. No measured shift was compared for Zr.", "limits": "There is no silicon channel, gate metal or fixed charge, and the layer was put at the interface by hand. The potentials have no explicit long-range electrostatics. PET-MAD's energies favour large dipoles more than r²SCAN's do, so it probably exaggerates differences between layers. The slab's free faces can set its gap. The melt's height is fixed by an assumed volume for each oxide, which the added thickness mostly repeats.", "note": "This is one small glass. Its step scatters from glass to glass by 0.6 to 1.2 V, depending on the layer, so only the mean of many is a prediction. A state's shares are as the DFT code divides it among the atoms, and another division would give other shares.", "zero_of_the_shifts": "The blank only adds HfO₂ to HfO₂, which should shift nothing, yet its vacuum step lies 0.26 ± 0.05 V from that of the stack with no layer, for an unknown cause. So the zero of these shifts is unsure by about that much, and those from the blank were mostly more negative than the measured ones. This layer's mean shift is negative from the blank and positive from the stack with no layer, so the calculation doesn't show which way it moves a threshold.", "threshold_shift_of_all_cells_V": {"mean": -0.126, "standard_error": 0.059, "cells": 127, "mean_from_the_stack_with_no_layer": 0.139}, "r2SCAN": {"vacuum_step_hafnia_less_silica_eV": -0.14, "slab_gap_eV": 4.03, "highest_filled_state_shares": {"Si": 0.0, "O": 0.95, "Hf": 0.05, "Zr": 0.0, "Ta": 0.0}, "lowest_empty_state_shares": {"Si": 0.01, "O": 0.33, "Hf": 0.03, "Zr": 0.5, "Ta": 0.13}, "threshold_shift_V": -1.101, "largest_force_left_eV_per_angstrom": 0.074, "dopants": {"Ta": {"effective_coordination_number": 4.77, "oxygen_bond_angstrom": 1.92, "share_of_its_oxygens_on_Si": 0.18, "share_of_its_oxygens_on_Hf": 0.36}, "Zr": {"effective_coordination_number": 4.69, "oxygen_bond_angstrom": 2.036, "share_of_its_oxygens_on_Si": 0.56, "share_of_its_oxygens_on_Hf": 0.26}}, "Si_O_Si_bridges": 39, "oxygens_on_one_Si": 17, "O_O_bonds": 0}, "structure_from_the_learned_potentials": {"cell_angstrom": [10.5, 10.5, 29.0], "elements": "Si Si O O O O Si Si O Si Si Si O O Si O O O O O Si Si Si O Si Si O O Si Si O Si O O O O O Si Si O O O O O O O O O O O Si O Si O O O Si O O O Si O O O O O O O O Si Si O O O O O Hf Hf Hf O O O Hf O O O O O Hf O Hf O Hf O O O O Hf O O Hf O Hf Hf Hf O O Hf Hf O Hf O O O O O Hf O O O O O Hf Hf Hf O Hf O Hf O O O O O O Hf O O O O O Hf O Hf O O O O O Zr O O O O O Zr O Zr Zr Zr Zr O O Ta O Ta O O O", "tags": "1110111010001000001010101001111100010000111001100100101001011110011001011121111112121222212121211222122211121122221211122121211222111122222211211111111111111111111111111", "positions_angstrom": [[7.197, 0.706, 12.929], [8.111, 1.079, 9.001], [1.915, 5.617, 9.446], [2.651, 1.291, 7.038], [7.57, 10.162, 11.741], [6.84, 9.425, 16.709], [7.185, 8.576, 11.557], [8.625, 1.405, 5.929], [5.586, 8.324, 11.401], [2.862, 2.906, 6.969], [1.826, 6.92, 8.321], [10.411, 3.842, 5.879], [3.993, 8.551, 13.48], [6.499, 3.457, 7.202], [7.624, 4.631, 7.246], [4.256, 3.054, 6.047], [7.015, 5.874, 6.422], [8.949, 10.359, 5.506], [7.098, 10.39, 14.345], [7.37, 8.236, 5.38], [0.409, 1.638, 10.232], [3.783, 0.12, 7.076], [2.194, 3.918, 9.661], [3.461, 9.398, 6.044], [9.552, 6.013, 16.446], [7.291, 8.768, 8.587], [8.755, 1.414, 7.572], [3.278, 2.952, 15.972], [9.348, 2.942, 12.308], [7.402, 3.891, 10.052], [8.628, 3.796, 11.15], [4.07, 8.392, 11.877], [2.096, 7.242, 5.175], [6.136, 8.044, 7.696], [7.091, 1.838, 5.442], [2.893, 3.917, 11.06], [9.135, 4.276, 6.792], [0.604, 6.722, 5.663], [6.324, 7.329, 6.233], [3.176, 3.6, 8.427], [0.148, 2.136, 11.772], [4.662, 0.742, 14.904], [7.282, 2.338, 9.544], [7.843, 4.937, 8.81], [9.776, 2.42, 5.297], [7.673, 8.134, 10.047], [1.514, 7.9, 9.572], [1.421, 3.504, 6.462], [3.222, 7.095, 7.498], [9.667, 3.925, 13.56], [3.409, 7.758, 6.02], [8.639, 8.682, 7.627], [3.263, 3.734, 14.563], [4.869, 7.239, 5.511], [3.329, 9.656, 11.2], [10.0, 7.893, 5.398], [8.78, 8.806, 5.979], [4.09, 1.483, 10.253], [7.026, 10.352, 8.834], [6.007, 4.185, 10.787], [1.813, 6.78, 10.768], [5.74, 7.322, 15.152], [1.618, 0.603, 9.961], [5.224, 0.85, 6.851], [3.758, 9.966, 8.537], [0.666, 6.304, 11.721], [0.825, 3.053, 9.475], [0.204, 5.249, 5.042], [0.657, 6.54, 7.28], [3.21, 0.187, 9.948], [5.748, 2.313, 6.33], [9.498, 0.924, 9.856], [3.585, 5.902, 20.019], [6.763, 0.844, 18.446], [7.904, 2.512, 23.953], [8.04, 6.614, 16.689], [7.213, 6.098, 18.562], [4.843, 4.248, 19.811], [4.479, 7.72, 19.914], [1.716, 4.188, 14.335], [2.172, 6.915, 14.154], [2.654, 6.016, 23.946], [0.053, 7.992, 19.204], [10.346, 2.514, 23.895], [3.536, 8.805, 16.108], [7.906, 6.01, 23.948], [2.648, 9.515, 23.95], [10.3, 7.767, 21.939], [9.051, 7.763, 23.525], [0.143, 6.456, 17.585], [6.464, 9.511, 22.425], [0.976, 2.552, 20.434], [9.052, 0.76, 23.527], [0.768, 6.023, 20.058], [7.577, 4.258, 22.136], [5.876, 7.695, 18.469], [6.335, 9.568, 20.313], [3.798, 0.763, 23.526], [5.05, 0.762, 21.941], [7.579, 0.759, 22.139], [2.792, 2.508, 17.82], [5.051, 7.761, 21.938], [3.798, 7.764, 23.522], [3.8, 4.264, 23.527], [0.129, 0.77, 19.812], [3.116, 6.292, 16.651], [10.029, 1.332, 15.836], [1.214, 6.016, 22.419], [7.436, 9.266, 18.67], [7.318, 2.357, 16.361], [6.464, 6.01, 22.424], [7.578, 7.763, 22.137], [5.05, 4.262, 21.942], [10.302, 0.763, 21.94], [9.35, 2.248, 19.1], [10.347, 6.015, 23.892], [2.26, 5.758, 18.349], [1.695, 0.896, 18.593], [6.375, 2.62, 20.24], [2.328, 7.767, 22.131], [2.329, 0.766, 22.134], [0.974, 9.441, 20.308], [6.463, 2.509, 22.426], [7.536, 2.811, 18.536], [1.212, 9.516, 22.42], [2.559, 7.798, 18.773], [5.078, 0.805, 19.741], [10.342, 9.516, 23.895], [1.215, 2.515, 22.422], [2.653, 2.515, 23.951], [8.55, 7.548, 19.213], [3.863, 9.679, 19.652], [8.552, 4.645, 19.144], [2.093, 0.403, 16.211], [5.089, 9.511, 23.893], [9.051, 4.26, 23.523], [5.095, 2.511, 23.899], [5.097, 6.015, 23.898], [7.9, 9.512, 23.958], [2.329, 4.265, 22.136], [6.153, 5.952, 20.327], [10.401, 4.114, 19.746], [10.301, 4.261, 21.937], [2.713, 9.689, 17.868], [3.844, 2.399, 19.734], [1.084, 9.768, 14.18], [9.401, 4.364, 16.4], [9.232, 9.021, 15.628], [0.746, 9.078, 17.453], [0.715, 5.719, 13.68], [8.446, 1.836, 13.202], [4.208, 5.088, 14.523], [9.296, 9.92, 19.003], [3.654, 4.295, 18.187], [4.321, 0.812, 17.688], [3.13, 10.094, 14.632], [9.887, 6.473, 14.937], [7.468, 8.262, 14.926], [6.014, 0.688, 16.28], [8.987, 2.837, 15.264], [4.655, 2.856, 11.584], [6.203, 4.34, 18.209], [3.743, 2.804, 13.348], [0.244, 10.065, 15.798], [1.198, 3.92, 18.209], [3.863, 6.89, 15.091], [7.707, 7.883, 12.923], [6.005, 1.628, 12.461], [3.259, 7.054, 11.39]]}, "structure_after_r2SCAN": {"cell_angstrom": [10.5, 10.5, 29.0], "elements": "Si Si O O O O Si Si O Si Si Si O O Si O O O O O Si Si Si O Si Si O O Si Si O Si O O O O O Si Si O O O O O O O O O O O Si O Si O O O Si O O O Si O O O O O O O O Si Si O O O O O Hf Hf Hf O O O Hf O O O O O Hf O Hf O Hf O O O O Hf O O Hf O Hf Hf Hf O O Hf Hf O Hf O O O O O Hf O O O O O Hf Hf Hf O Hf O Hf O O O O O O Hf O O O O O Hf O Hf O O O O O Zr O O O O O Zr O Zr Zr Zr Zr O O Ta O Ta O O O", "tags": "1110111010001000001010101001111100010000111001100100101001011110011001011121111112121222212121211222122211121122221211122121211222111122222211211111111111111111111111111", "positions_angstrom": [[7.226, 0.725, 12.892], [8.111, 1.081, 9.005], [1.934, 5.626, 9.432], [2.651, 1.291, 7.038], [7.597, 10.183, 11.698], [6.868, 9.466, 16.653], [7.205, 8.595, 11.542], [8.625, 1.405, 5.929], [5.602, 8.37, 11.368], [2.862, 2.906, 6.969], [1.826, 6.92, 8.321], [10.411, 3.842, 5.879], [4.013, 8.576, 13.451], [6.499, 3.457, 7.202], [7.624, 4.631, 7.246], [4.256, 3.054, 6.047], [7.015, 5.874, 6.422], [8.949, 10.359, 5.506], [7.124, 10.416, 14.299], [7.37, 8.236, 5.38], [0.417, 1.646, 10.226], [3.783, 0.12, 7.076], [2.196, 3.929, 9.659], [3.461, 9.398, 6.044], [9.585, 6.077, 16.402], [7.291, 8.768, 8.587], [8.755, 1.414, 7.572], [3.321, 3.011, 15.932], [9.375, 2.963, 12.286], [7.415, 3.895, 10.049], [8.667, 3.792, 11.106], [4.089, 8.416, 11.854], [2.096, 7.242, 5.175], [6.136, 8.044, 7.696], [7.091, 1.838, 5.442], [2.904, 3.941, 11.05], [9.135, 4.276, 6.792], [0.604, 6.722, 5.663], [6.324, 7.329, 6.233], [3.176, 3.6, 8.427], [0.179, 2.147, 11.765], [4.707, 0.786, 14.847], [7.278, 2.344, 9.53], [7.843, 4.937, 8.81], [9.776, 2.42, 5.297], [7.686, 8.131, 10.034], [1.518, 7.914, 9.554], [1.421, 3.504, 6.462], [3.222, 7.095, 7.498], [9.681, 3.969, 13.515], [3.409, 7.758, 6.02], [8.639, 8.682, 7.627], [3.286, 3.778, 14.523], [4.869, 7.239, 5.511], [3.332, 9.678, 11.19], [10.0, 7.893, 5.398], [8.78, 8.806, 5.979], [4.092, 1.503, 10.227], [7.026, 10.352, 8.834], [6.034, 4.21, 10.795], [1.832, 6.802, 10.753], [5.769, 7.354, 15.095], [1.623, 0.613, 9.941], [5.224, 0.85, 6.851], [3.758, 9.966, 8.537], [0.675, 6.314, 11.682], [0.828, 3.064, 9.465], [0.204, 5.249, 5.042], [0.657, 6.54, 7.28], [3.216, 0.202, 9.94], [5.748, 2.313, 6.33], [9.505, 0.934, 9.85], [3.636, 5.96, 19.972], [6.806, 0.889, 18.382], [7.945, 2.57, 23.892], [8.074, 6.687, 16.638], [7.25, 6.149, 18.521], [4.89, 4.302, 19.757], [4.523, 7.78, 19.862], [1.734, 4.21, 14.279], [2.188, 6.953, 14.115], [2.695, 6.074, 23.886], [0.088, 8.05, 19.155], [10.387, 2.573, 23.835], [3.561, 8.857, 16.045], [7.947, 6.068, 23.887], [2.689, 9.574, 23.89], [10.341, 7.825, 21.878], [9.092, 7.822, 23.465], [0.179, 6.524, 17.526], [6.505, 9.57, 22.365], [1.021, 2.603, 20.368], [9.093, 0.819, 23.467], [0.808, 6.073, 19.999], [7.618, 4.316, 22.075], [5.914, 7.746, 18.415], [6.384, 9.622, 20.251], [3.839, 0.821, 23.465], [5.091, 0.82, 21.88], [7.62, 0.817, 22.079], [2.827, 2.564, 17.785], [5.092, 7.819, 21.878], [3.839, 7.823, 23.462], [3.841, 4.322, 23.467], [0.169, 0.826, 19.752], [3.168, 6.338, 16.613], [10.065, 1.401, 15.79], [1.256, 6.075, 22.359], [7.479, 9.316, 18.61], [7.353, 2.406, 16.313], [6.505, 6.069, 22.364], [7.619, 7.821, 22.077], [5.091, 4.32, 21.882], [10.342, 0.821, 21.879], [9.395, 2.307, 19.034], [10.388, 6.074, 23.832], [2.31, 5.812, 18.317], [1.728, 0.949, 18.524], [6.427, 2.667, 20.18], [2.369, 7.825, 22.071], [2.37, 0.824, 22.074], [1.02, 9.501, 20.241], [6.504, 2.567, 22.365], [7.578, 2.865, 18.482], [1.253, 9.574, 22.36], [2.6, 7.851, 18.722], [5.123, 0.856, 19.683], [10.383, 9.574, 23.834], [1.256, 2.573, 22.362], [2.694, 2.574, 23.891], [8.588, 7.599, 19.154], [3.906, 9.736, 19.597], [8.583, 4.693, 19.097], [2.137, 0.463, 16.151], [5.13, 9.57, 23.832], [9.092, 4.318, 23.462], [5.136, 2.57, 23.839], [5.138, 6.074, 23.838], [7.94, 9.57, 23.898], [2.37, 4.323, 22.075], [6.199, 6.011, 20.27], [10.436, 4.162, 19.691], [10.342, 4.319, 21.877], [2.752, 9.736, 17.816], [3.896, 2.45, 19.678], [1.114, 9.843, 14.122], [9.424, 4.428, 16.367], [9.274, 9.091, 15.576], [0.791, 9.137, 17.389], [0.738, 5.755, 13.65], [8.46, 1.865, 13.16], [4.219, 5.136, 14.451], [9.339, 9.968, 18.938], [3.695, 4.349, 18.145], [4.364, 0.864, 17.634], [3.153, 10.171, 14.576], [9.903, 6.524, 14.885], [7.512, 8.282, 14.915], [6.046, 0.737, 16.233], [9.01, 2.903, 15.233], [4.674, 2.874, 11.572], [6.244, 4.393, 18.151], [3.759, 2.818, 13.317], [0.283, 10.135, 15.749], [1.238, 3.979, 18.153], [3.888, 6.942, 15.049], [7.726, 7.904, 12.898], [6.03, 1.638, 12.403], [3.287, 7.077, 11.351]]}, "run_times": ["melt and quench of 2 cells with the learned potential PET-MAD, 64 runs (169 atoms): 3,575 to 5,745 s each on 4 vCPUs (AMD EPYC).", "r²SCAN relaxation, 128 runs (169 atoms): 101 to 1,097 s each on 16 vCPUs (AMD EPYC, Intel Xeon).", "HSE06 single point, 4 runs (169 atoms): 649 to 826 s each on 16 vCPUs (AMD EPYC, Intel Xeon)."]}